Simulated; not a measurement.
{"material": "amorphous SiO₂/largely crystalline HfO₂ with an oxide layer of 50% P and 50% Zr", "family": "dipole layers between amorphous silica and largely crystalline hafnia", "design": {"dopant": "Zr", "codopant": "P", "share": 50}, "added_cations_1e14_per_cm2": {"P": 3.63, "Zr": 3.63}, "method": "Learned potentials made this structure. NEP89 quenched the two films, and PET-MAD relaxed them, and then, with every mass set to 25 u, melted the middle of the stack at 5000 K, held it at 3200 K for 4.5 ps, cooled it to 1400 K in 9 ps and then to 100 K, and relaxed it. r²SCAN at 500 eV (PAW, Γ point, dipole correction) then relaxed it for up to 12 steps, towards 0.12 eV/Å. Atoms tagged 0 stayed where the potentials put them, and those tagged 2 moved as one body. The undoped stacks' and crystalline oxides' values were calculated beforehand in the DFT code, with the same PAW files. A threshold shift is the vacuum step of a blank, which is the same stack with a layer of HfO₂, less this stack's. In trials with P alone, no chain of bonds joined the silica to the hafnia in 3 of 16 cells. The shift of such a cell is that of two separate faces with the oxide between them, and not of a bonded gate stack.", "check_against_measurements": "This method missed its check: for six elements, differences between mean shifts were 0.32 V off, where 0.25 was allowed and predicting no change gives 0.44. That supports a large change's direction, and not its size. The other quantities are unchecked. No measured shift was compared for P. No measured shift was compared for Zr.", "limits": "There is no silicon channel, gate metal or fixed charge, and the layer was put at the interface by hand. The potentials have no explicit long-range electrostatics. PET-MAD's energies favour large dipoles more than r²SCAN's do, so it probably exaggerates differences between layers. The slab's free faces can set its gap. The melt's height is fixed by an assumed volume for each oxide, which the added thickness mostly repeats.", "note": "This is one small glass. Its step scatters from glass to glass by 0.6 to 1.2 V, depending on the layer, so only the mean of many is a prediction. A state's shares are as the DFT code divides it among the atoms, and another division would give other shares.", "zero_of_the_shifts": "The blank only adds HfO₂ to HfO₂, which should shift nothing, yet its vacuum step lies 0.26 ± 0.05 V from that of the stack with no layer, for an unknown cause. So the zero of these shifts is unsure by about that much, and those from the blank were mostly more negative than the measured ones.", "threshold_shift_of_all_cells_V": {"mean": -0.347, "standard_error": 0.082, "cells": 127, "mean_from_the_stack_with_no_layer": -0.082}, "r2SCAN": {"vacuum_step_hafnia_less_silica_eV": -1.022, "slab_gap_eV": 3.427, "highest_filled_state_shares": {"O": 0.94, "Si": 0.0, "Hf": 0.06, "Zr": 0.0, "P": 0.0}, "lowest_empty_state_shares": {"O": 0.34, "Si": 0.0, "Hf": 0.05, "Zr": 0.6, "P": 0.01}, "threshold_shift_V": -0.833, "largest_force_left_eV_per_angstrom": 0.104, "dopants": {"P": {"effective_coordination_number": 3.94, "oxygen_bond_angstrom": 1.538, "share_of_its_oxygens_on_Si": 0.19, "share_of_its_oxygens_on_Hf": 0.56}, "Zr": {"effective_coordination_number": 5.12, "oxygen_bond_angstrom": 2.076, "share_of_its_oxygens_on_Si": 0.06, "share_of_its_oxygens_on_Hf": 0.56}}, "Si_O_Si_bridges": 46, "oxygens_on_one_Si": 4, "O_O_bonds": 0}, "structure_from_the_learned_potentials": {"cell_angstrom": [10.5, 10.5, 30.0], "elements": "O O O O O O O O O O Si O O Si O Si O Si Si Si O O Si O Si Si O O O O O O O O O Si Si Si Si O O O O Si Si Si Si O O O O O O Si O Si Si Si O Si Si O O O Si O O O O O O O Hf O O Hf O O O Hf Hf O Hf O Hf Hf Hf Hf O Hf O O Hf O O O Hf Hf Hf O O O O O O O O O O O O Hf Hf O Hf Hf O O O Hf O O Hf O O O O O Hf O O O O O O Hf O O Hf O O O O Hf Zr O O O Zr O O O P O O Zr P O O Zr O O O O O O P O O P", "tags": "00000010100110011001011100111000000101111111001101010010101110101011111111121122221111221121212211222221111222121122121111112121212212212211222211111111111111111111111111", "positions_angstrom": [[5.554, 1.892, 6.338], [6.562, 4.452, 5.83], [10.26, 9.547, 7.775], [0.335, 1.472, 8.894], [4.855, 10.169, 7.702], [3.696, 0.195, 5.362], [9.441, 4.789, 11.91], [0.95, 10.071, 5.448], [1.272, 8.738, 12.76], [6.982, 8.707, 7.803], [5.445, 3.518, 6.632], [2.592, 5.647, 12.338], [4.65, 1.065, 11.544], [2.313, 3.588, 6.266], [0.058, 5.784, 8.041], [3.562, 6.942, 9.628], [1.159, 2.942, 16.324], [0.138, 5.9, 6.426], [1.889, 1.726, 8.498], [3.758, 6.774, 12.452], [4.656, 7.613, 8.607], [2.001, 7.102, 9.162], [0.347, 7.978, 13.88], [8.062, 3.858, 9.78], [2.177, 0.62, 5.822], [10.296, 10.442, 9.104], [6.963, 4.154, 12.127], [2.022, 0.688, 12.031], [8.785, 2.196, 11.665], [8.821, 9.131, 5.744], [3.919, 3.954, 6.174], [5.776, 3.847, 8.222], [0.394, 7.495, 6.076], [2.238, 0.575, 7.43], [6.264, 9.827, 5.562], [5.629, 10.26, 11.567], [7.304, 8.705, 6.19], [3.144, 1.593, 11.268], [0.704, 6.139, 9.463], [9.678, 7.313, 13.01], [8.851, 0.149, 9.846], [6.149, 5.625, 10.107], [3.724, 7.663, 11.085], [2.601, 4.653, 11.03], [7.601, 5.665, 6.272], [6.919, 4.729, 9.026], [8.638, 0.603, 11.407], [5.059, 9.384, 12.823], [7.612, 5.646, 7.894], [3.656, 5.324, 9.96], [9.173, 5.46, 5.825], [9.879, 10.474, 12.259], [2.057, 3.175, 7.813], [10.387, 9.056, 6.232], [0.786, 9.73, 10.214], [5.102, 0.3, 6.218], [6.453, 5.644, 11.697], [5.566, 8.991, 8.568], [1.183, 4.779, 10.248], [0.892, 10.027, 11.819], [8.346, 3.696, 11.384], [7.103, 7.134, 5.735], [5.197, 6.053, 12.575], [1.957, 2.213, 5.399], [9.257, 6.41, 11.756], [1.336, 4.87, 5.916], [5.68, 9.51, 10.118], [7.667, 6.713, 11.753], [2.971, 3.182, 11.582], [10.083, 6.845, 10.42], [2.922, 1.496, 9.682], [7.166, 0.162, 11.903], [3.578, 0.328, 16.711], [10.183, 8.336, 19.753], [8.2, 7.0, 21.051], [1.355, 7.255, 23.106], [9.254, 4.328, 16.324], [8.583, 1.883, 21.075], [8.354, 5.89, 24.582], [10.105, 4.59, 24.211], [4.857, 2.006, 23.109], [4.857, 5.887, 24.578], [10.099, 3.038, 20.403], [8.125, 9.778, 20.715], [2.995, 0.699, 20.442], [6.747, 5.606, 20.473], [6.603, 9.839, 24.208], [6.608, 4.594, 24.209], [8.752, 4.621, 20.45], [6.403, 0.21, 20.566], [6.603, 8.366, 22.816], [4.987, 4.518, 20.68], [1.354, 2.004, 23.11], [1.009, 4.675, 20.599], [1.354, 8.695, 24.631], [8.353, 0.637, 24.586], [4.738, 8.246, 19.299], [9.958, 10.298, 20.537], [10.103, 9.841, 24.209], [3.106, 3.116, 22.825], [10.105, 3.116, 22.823], [8.352, 8.696, 24.628], [4.858, 3.446, 24.635], [3.57, 7.669, 13.777], [1.479, 7.068, 20.902], [5.046, 7.048, 20.93], [4.819, 1.792, 20.976], [4.851, 0.637, 24.581], [10.105, 8.366, 22.819], [3.105, 8.368, 22.819], [3.558, 1.354, 18.607], [8.354, 7.254, 23.104], [2.953, 5.443, 20.564], [7.775, 8.564, 17.184], [4.854, 7.255, 23.104], [3.106, 4.59, 24.211], [1.301, 1.849, 20.995], [1.356, 5.886, 24.579], [8.841, 6.59, 18.372], [5.065, 2.994, 19.299], [7.482, 6.2, 16.475], [5.529, 0.272, 16.575], [9.987, 6.298, 20.441], [3.172, 6.806, 19.065], [8.356, 3.447, 24.636], [7.96, 2.146, 16.857], [10.102, 5.838, 22.623], [3.27, 9.148, 18.022], [8.355, 2.004, 23.111], [6.235, 9.509, 18.881], [1.354, 3.444, 24.638], [3.097, 0.588, 22.624], [9.963, 1.1, 19.007], [3.105, 5.839, 22.625], [10.1, 0.588, 22.626], [1.555, 8.158, 18.934], [4.854, 8.695, 24.632], [6.602, 0.589, 22.625], [7.176, 0.171, 17.485], [4.49, 9.737, 20.642], [1.352, 0.636, 24.583], [6.606, 5.839, 22.621], [6.608, 3.117, 22.822], [3.103, 9.842, 24.209], [1.86, 4.25, 17.596], [0.601, 6.81, 14.977], [6.586, 1.48, 19.033], [3.444, 4.51, 16.224], [7.159, 4.001, 16.784], [3.158, 3.94, 19.086], [0.332, 8.507, 17.164], [10.388, 9.265, 14.835], [4.565, 8.833, 14.24], [3.587, 9.824, 14.906], [0.092, 3.473, 18.512], [10.064, 2.106, 17.139], [7.552, 7.169, 17.695], [1.22, 0.263, 16.492], [5.709, 3.928, 15.177], [9.897, 6.175, 16.489], [5.207, 3.056, 17.258], [5.674, 8.347, 15.061], [6.708, 4.311, 18.742], [9.307, 0.05, 16.609], [1.619, 9.814, 20.095], [3.766, 2.114, 15.507], [0.089, 9.745, 16.298], [0.868, 6.038, 17.84], [6.374, 6.935, 18.679], [4.459, 3.401, 15.921]]}, "structure_after_r2SCAN": {"cell_angstrom": [10.5, 10.5, 30.0], "elements": "O O O O O O O O O O Si O O Si O Si O Si Si Si O O Si O Si Si O O O O O O O O O Si Si Si Si O O O O Si Si Si Si O O O O O O Si O Si Si Si O Si Si O O O Si O O O O O O O Hf O O Hf O O O Hf Hf O Hf O Hf Hf Hf Hf O Hf O O Hf O O O Hf Hf Hf O O O O O O O O O O O O Hf Hf O Hf Hf O O O Hf O O Hf O O O O O Hf O O O O O O Hf O O Hf O O O O Hf Zr O O O Zr O O O P O O Zr P O O Zr O O O O O O P O O P", "tags": "00000010100110011001011100111000000101111111001101010010101110101011111111121122221111221121212211222221111222121122121111112121212212212211222211111111111111111111111111", "positions_angstrom": [[5.554, 1.892, 6.338], [6.562, 4.452, 5.83], [10.26, 9.547, 7.775], [0.335, 1.472, 8.894], [4.855, 10.169, 7.702], [3.696, 0.195, 5.362], [9.516, 4.829, 11.914], [0.95, 10.071, 5.448], [1.443, 8.726, 12.52], [6.982, 8.707, 7.803], [5.445, 3.518, 6.632], [2.673, 5.673, 12.343], [4.678, 1.019, 11.541], [2.313, 3.588, 6.266], [0.058, 5.784, 8.041], [3.582, 6.945, 9.634], [2.0, 3.038, 16.185], [0.138, 5.9, 6.426], [1.889, 1.726, 8.498], [3.843, 6.8, 12.456], [4.656, 7.613, 8.607], [2.025, 7.1, 9.158], [0.634, 8.029, 13.738], [8.09, 3.868, 9.763], [2.177, 0.62, 5.822], [10.296, 10.442, 9.104], [7.052, 4.176, 12.108], [2.048, 0.754, 12.004], [8.92, 2.242, 11.636], [8.821, 9.131, 5.744], [3.919, 3.954, 6.174], [5.776, 3.847, 8.222], [0.394, 7.495, 6.076], [2.238, 0.575, 7.43], [6.264, 9.827, 5.562], [5.728, 10.273, 11.539], [7.304, 8.705, 6.19], [3.203, 1.616, 11.247], [0.73, 6.14, 9.46], [9.844, 7.358, 13.034], [8.868, 0.149, 9.851], [6.216, 5.658, 10.126], [3.788, 7.669, 11.079], [2.66, 4.673, 11.036], [7.601, 5.665, 6.272], [6.919, 4.729, 9.026], [8.716, 0.652, 11.399], [5.331, 9.286, 12.761], [7.612, 5.646, 7.894], [3.702, 5.333, 9.953], [9.173, 5.46, 5.825], [9.958, 10.48, 12.223], [2.057, 3.175, 7.813], [10.387, 9.056, 6.232], [0.848, 9.755, 10.148], [5.102, 0.3, 6.218], [6.542, 5.673, 11.716], [5.566, 8.991, 8.568], [1.234, 4.794, 10.26], [0.97, 10.07, 11.734], [8.432, 3.734, 11.361], [7.103, 7.134, 5.735], [5.27, 6.058, 12.581], [1.957, 2.213, 5.399], [9.345, 6.458, 11.794], [1.336, 4.87, 5.916], [5.756, 9.525, 10.095], [7.753, 6.748, 11.813], [3.06, 3.204, 11.57], [10.131, 6.869, 10.425], [2.948, 1.517, 9.666], [7.23, 0.279, 11.878], [4.259, 0.588, 16.532], [10.976, 8.611, 19.552], [8.986, 7.292, 20.852], [2.15, 7.587, 22.91], [10.034, 4.428, 16.243], [9.329, 2.228, 20.874], [9.149, 6.222, 24.386], [10.9, 4.922, 24.015], [5.652, 2.338, 22.913], [5.652, 6.219, 24.382], [10.891, 3.325, 20.211], [8.955, 10.078, 20.66], [3.785, 0.987, 20.252], [7.532, 5.912, 20.259], [7.398, 10.171, 24.012], [7.402, 4.926, 24.013], [9.562, 4.936, 20.184], [7.249, 0.519, 20.382], [7.398, 8.698, 22.62], [5.773, 4.842, 20.478], [2.149, 2.336, 22.914], [1.791, 4.953, 20.434], [2.148, 9.027, 24.435], [9.148, 0.969, 24.389], [5.548, 8.552, 19.106], [10.778, 10.547, 20.376], [10.898, 10.173, 24.013], [3.9, 3.448, 22.628], [10.9, 3.448, 22.627], [9.146, 9.028, 24.432], [5.653, 3.778, 24.439], [3.706, 7.748, 13.759], [2.27, 7.358, 20.714], [5.885, 7.39, 20.728], [5.603, 2.114, 20.779], [5.646, 0.969, 24.385], [10.9, 8.698, 22.623], [3.9, 8.699, 22.623], [4.266, 1.648, 18.398], [9.149, 7.586, 22.908], [3.724, 5.727, 20.374], [8.326, 8.746, 16.774], [5.649, 7.587, 22.908], [3.901, 4.922, 24.015], [2.096, 2.142, 20.806], [2.15, 6.218, 24.383], [9.533, 6.96, 18.142], [5.838, 3.292, 19.105], [8.248, 6.322, 16.256], [6.196, 0.391, 16.38], [10.777, 6.59, 20.269], [3.975, 7.11, 18.909], [9.15, 3.779, 24.439], [8.705, 2.296, 16.638], [10.897, 6.17, 22.427], [4.024, 9.448, 17.868], [9.15, 2.336, 22.914], [7.176, 9.711, 18.776], [2.149, 3.776, 24.442], [3.892, 0.92, 22.428], [10.74, 1.321, 18.845], [3.9, 6.171, 22.428], [10.895, 0.92, 22.429], [2.36, 8.434, 18.757], [5.649, 9.027, 24.436], [7.397, 0.921, 22.428], [7.873, 0.372, 17.256], [5.317, 10.069, 20.415], [2.146, 0.968, 24.387], [7.401, 6.17, 22.425], [7.402, 3.449, 22.625], [3.898, 10.174, 24.013], [2.654, 4.43, 17.384], [1.093, 6.883, 14.76], [7.297, 1.716, 18.791], [4.207, 4.703, 15.961], [7.918, 4.151, 16.588], [3.948, 4.236, 18.895], [1.112, 8.667, 16.97], [10.895, 9.368, 14.708], [4.842, 8.794, 14.194], [4.042, 9.929, 14.843], [0.935, 3.651, 18.326], [10.842, 2.268, 16.967], [8.226, 7.388, 17.396], [1.848, 0.447, 16.248], [6.506, 4.104, 14.957], [10.616, 6.295, 16.402], [5.952, 3.298, 17.053], [5.905, 8.18, 14.986], [7.499, 4.527, 18.553], [9.989, 0.187, 16.534], [2.429, 10.07, 19.955], [4.579, 2.308, 15.263], [0.744, 9.887, 16.132], [1.622, 6.206, 17.701], [7.062, 7.14, 18.392], [5.238, 3.607, 15.685]]}, "run_times": ["melt and quench of 2 cells with the learned potential PET-MAD, 64 runs (170 atoms): 2,089 to 5,265 s each on 4 vCPUs (AMD EPYC, Intel Xeon).", "r²SCAN relaxation, 128 runs (170 atoms): 126 to 1,198 s each on 16 vCPUs (AMD EPYC, Intel Xeon).", "HSE06 single point, 4 runs (170 atoms): 763 to 935 s each on 16 vCPUs (Intel Xeon)."]}